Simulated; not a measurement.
{"material": "amorphous AlN", "defect": "Ir in place of Al", "method": "These results are calculated by density functional theory, in the hybrid HSE06 unless a key names another functional. The film is modelled by 6 periodic cells, with no surface, which were chosen from 12 for a low energy and a wide gap. First the learned potential PET-MAD-S 1.6 quenched them from the melt at about 100 K/ps, with springs to keep hot anions from pairing. r²SCAN then aged each by keeping whichever of over 100 local disturbances lowered it, and r²SCAN+rVV10 relaxed it to zero stress. Plain r²SCAN then relaxed its atoms once more. Each site is a random Al atom of a cell. The film only relaxes about the defect, and isn't melted or annealed with it, so an impurity that was there during growth may be bonded otherwise. Our plane-wave PAW DFT code relaxed each charge at fixed volume and spin, first in r²SCAN (500 eV) from distorted starts and from the neighbouring charges' structures, and then in HSE06 (450 eV) from the best of those, at the k-point (¼, ¼, ¼), with Γ too for the band edges. Spin–orbit coupling and zero-point motion are left out. Charged cells have Kumagai and Oba's correction, and vertical levels that of Gake et al., both in our own code, with the film's dielectric constants from perturbation theory in r²SCAN, at Γ in one to three of its cells.", "known_error": "In our tests, mostly on vacancies, H and main-group guests in oxides and nitrides, a site's thermodynamic level in HSE06 moved by 0.05 eV in VASP at the same structures (root mean square), by 0.2 in a cell four times as large, and by 0.2 with 60% more starts, which moved a mean of six sites by 0.1. Most hardly moved, and a few by 1 eV or more. Those starts moved HSE06's vertical levels by 0.4 eV, and formation energies in both HSE06 and r²SCAN by 0.2, apart from two sites in Si₃N₄. Where we compared them, HSE06's gaps of such cells lay from about 1.5 eV under measured ones (SiO₂ and AlN) to about 1 over (Nb₂O₅), so whether a level near an edge is in a real film's gap isn't settled.", "check_against_measurements": "We found no measured level of an identified defect in an amorphous nitride. In HSE06, eleven vertical levels in amorphous oxides were 0.9 eV from measured absorption, photoemission and detrapping energies (root mean square), which misses our bar of 0.6, though an absorption also has the attraction that these leave out. The error in a change was 1.2 eV, against 2.1 for predicting none. HSE06's thermodynamic levels in two silicate glasses failed against redox potentials in melts: under 80% of pairs were in order, and changes were worse than predicting none. A melt compensates each charge and these cells don't, and the errors follow the defect's charge, by about 1 eV for each unit.", "definitions": "A level is the Fermi level at which two relaxed charges are equal in energy, whatever barrier lies between them. A vertical level keeps the atoms of its first charge, and has no attraction between electron and hole. Each method's edges are its own highest filled and lowest empty levels of the same cell with nothing added. They can be tail states, and they and the film's own traps can lie on the miscoordinated atoms that a fast quench leaves. U is the level at which a charge gains an electron less that at which it loses one. It is given only at sites where every carrier is on or beside the defect, and the spin on the Ir changes in both steps with no bond between anions made or broken, so its mean needn't be the difference of the mean levels. A carrier counts as spread if under about half of it lies in a sphere of 15 atoms' volume. So small a cell can't hold a shallow, hydrogen-like state. A state with no unpaired electron is spin-restricted. Each method has its own state of each charge, which is the lowest that it found, except that one with a spread carrier has to be 0.7 eV lower to count, and one with a carrier trapped elsewhere 0.5 eV. Charges that weren't tried can be lower, as the film itself can trap further carriers. A bond is any contact within 0.45 Å of the covalent radii's sum that no third atom bridges at over 80°. Formation energies have the Fermi level at the method's own valence edge, and exchange atoms with fcc Ir and fcc Al. They leave out what the glass itself gained, where undoing the defect shows a gain. If the Ir held all the change, its formal valence would be the charge plus 3. An atom's spin or share is that in its Voronoi cell.", "charges_tried": ["+2", "+1", "0", "−1", "−2"], "site": "3 of 6", "place_angstrom": [9.81, 0.95, 6.47], "bonds_of_the_Al_that_was_there_in_r2scan": "N at 1.85, N at 1.88, N at 1.91, N at 1.96 Å", "the_host_cells_atoms_by_number_of_bonds_in_r2scan": {"Al": {"4": 52, "5": 2}, "N": {"3": 3, "4": 48, "5": 3}}, "structure_before_relaxing_made_from_the_r2scan_host": {"lattice_angstrom": [[10.705, 0.008, -0.05], [0.007, 10.596, -0.036], [-0.052, -0.034, 10.426]], "positions_angstrom": {"Al1": [0.18, 5.6, 6.19], "Al2": [9.74, 8.95, 0.03], "Al3": [0.81, 7.41, 4.49], "Al4": [8.64, 6.79, 5.51], "Al5": [7.85, 10.58, 8.71], "Al6": [9.98, 5.23, 3.28], "Al7": [3.62, 3.82, 0.92], "Al8": [7.0, 4.4, 2.62], "Al9": [1.84, 9.58, 0.05], "Al10": [10.07, 8.92, 7.12], "Al11": [5.59, 8.86, 8.34], "Al12": [6.46, 2.64, 7.84], "Al13": [5.96, 7.33, 3.9], "Al14": [3.19, 8.7, 2.7], "Al15": [0.47, 6.68, 9.17], "Al16": [4.3, 9.15, 5.43], "Al17": [2.91, 1.41, 4.51], "Al18": [7.41, 5.04, 7.98], "Al19": [2.12, 4.31, 3.84], "Al20": [-0.01, 2.29, 3.28], "Al21": [10.33, 1.39, 9.77], "Al22": [5.8, 7.03, 6.64], "Al23": [6.03, 1.78, 0.34], "Al24": [1.86, 9.56, 5.66], "Al25": [9.73, 3.55, 8.34], "Al26": [4.44, 5.4, 8.62], "Al27": [6.27, 4.8, 10.29], "Al28": [8.94, 8.24, 2.96], "Al29": [2.64, 1.92, 9.81], "Al30": [7.32, 9.58, 5.58], "Al31": [3.19, 8.3, 8.06], "Al32": [1.85, 4.06, 8.41], "Al33": [8.57, 0.94, 3.85], "Al34": [0.53, 4.23, 0.77], "Al35": [3.13, 6.24, 6.01], "Al36": [1.28, 0.94, 7.89], "Al37": [5.68, 10.45, 3.06], "Al38": [5.76, 1.91, 4.73], "Al39": [8.4, 3.54, 5.39], "Al40": [3.64, 7.24, 0.07], "Al41": [3.62, 3.23, 6.63], "Al42": [4.62, 9.96, 0.2], "Al43": [8.93, 6.2, 0.75], "Al44": [4.25, 5.97, 2.02], "Al45": [0.58, 10.03, 2.76], "Al46": [4.13, 0.78, 7.37], "Al47": [8.62, 3.26, 1.11], "Al48": [0.91, 7.22, 1.64], "Al49": [5.06, 4.71, 4.13], "Al50": [3.23, 1.11, 2.06], "Al51": [6.83, 8.67, 0.51], "Al52": [8.11, 7.39, 8.66], "Al53": [8.48, 0.32, 1.46], "N54": [9.85, 3.17, 10.23], "N55": [0.58, 10.27, 6.71], "N56": [6.72, 3.4, 0.99], "N57": [0.59, 3.99, 2.74], "N58": [9.0, 1.91, 2.27], "N59": [4.45, 5.41, 0.15], "N60": [7.79, 5.81, 9.69], "N61": [6.46, 10.6, 1.27], "N62": [7.19, 8.9, 9.14], "N63": [4.9, 6.19, 5.27], "N64": [6.61, 1.32, 9.07], "N65": [4.46, 1.24, 3.45], "N66": [10.4, 7.02, 3.04], "N67": [0.54, 9.0, 1.15], "N68": [2.75, 3.11, 5.08], "N69": [5.2, 2.13, 6.54], "N70": [2.11, 7.81, 9.44], "N71": [4.82, 8.82, 3.64], "N72": [5.82, 8.92, 6.45], "N73": [8.43, 8.01, 1.15], "N74": [1.66, 8.97, 3.89], "N75": [5.11, 8.23, 0.43], "N76": [7.69, 7.96, 4.39], "N77": [6.9, 0.4, 4.43], "N78": [9.37, 5.09, 5.05], "N79": [5.91, 5.89, 2.78], "N80": [3.18, 10.01, 1.32], "N81": [4.1, 2.0, 0.57], "N82": [2.02, 3.67, 10.25], "N83": [10.42, 1.91, 7.93], "N84": [4.74, 7.16, 8.19], "N85": [9.12, 0.07, 10.19], "N86": [3.3, 0.11, 5.81], "N87": [2.81, 7.11, 1.82], "N88": [0.28, 5.02, 7.99], "N89": [6.64, 3.56, 4.31], "N90": [1.51, 1.14, 3.07], "N91": [8.14, 3.51, 7.27], "N92": [2.87, 8.1, 6.28], "N93": [10.35, 7.49, 5.97], "N94": [7.57, 6.6, 7.03], "N95": [9.39, 10.05, 2.99], "N96": [3.17, 4.89, 7.42], "N97": [8.66, 4.9, 2.04], "N98": [3.66, 4.38, 2.74], "N99": [1.35, 0.59, 9.76], "N100": [5.85, 4.27, 8.54], "N101": [9.58, 2.03, 4.94], "N102": [4.12, 9.98, 8.68], "N103": [2.76, 2.12, 7.95], "N104": [9.89, 8.01, 8.79], "N105": [0.11, 6.04, 0.43], "N106": [8.57, 10.18, 6.89], "N107": [1.65, 5.79, 4.98], "Ir108": [9.81, 0.95, 6.47]}}, "gap_in_hse06_ev": 3.42, "gap_in_r2scan_ev": 2.65, "levels": [{"charges": "+2/+1", "above_valence_edge_in_hse06_ev": 0.56, "below_conduction_edge_in_hse06_ev": 2.86, "above_valence_edge_in_r2scan_ev": 0.05}, {"charges": "+1/0", "above_valence_edge_in_hse06_ev": 1.18, "below_conduction_edge_in_hse06_ev": 2.24, "above_valence_edge_in_r2scan_ev": 0.66}, {"charges": "0/−1", "above_valence_edge_in_hse06_ev": 2.06, "below_conduction_edge_in_hse06_ev": 1.36, "above_valence_edge_in_r2scan_ev": 1.48}, {"charges": "−1/−2", "above_valence_edge_in_hse06_ev": 2.0, "below_conduction_edge_in_hse06_ev": 1.42, "above_valence_edge_in_r2scan_ev": 1.36}, {"charges": "0/−2", "above_valence_edge_in_hse06_ev": 2.03, "below_conduction_edge_in_hse06_ev": 1.39, "above_valence_edge_in_r2scan_ev": 1.42}], "vertical_levels": [{"from_charge": "+2", "to_charge": "+1", "above_valence_edge_in_hse06_ev": 1.48, "below_conduction_edge_in_hse06_ev": 1.95}, {"from_charge": "+1", "to_charge": "+2", "above_valence_edge_in_hse06_ev": -0.29, "below_conduction_edge_in_hse06_ev": 3.71, "notes_on_hse06": ["Here it lies within the valence band."]}, {"from_charge": "+1", "to_charge": "0", "above_valence_edge_in_hse06_ev": 2.12, "below_conduction_edge_in_hse06_ev": 1.3}, {"from_charge": "0", "to_charge": "+1", "above_valence_edge_in_hse06_ev": 0.34, "below_conduction_edge_in_hse06_ev": 3.08}, {"from_charge": "0", "to_charge": "−1", "above_valence_edge_in_hse06_ev": 3.06, "below_conduction_edge_in_hse06_ev": 0.37}, {"from_charge": "−1", "to_charge": "0", "above_valence_edge_in_hse06_ev": 0.61, "below_conduction_edge_in_hse06_ev": 2.81}, {"from_charge": "−1", "to_charge": "−2", "above_valence_edge_in_hse06_ev": 3.25, "below_conduction_edge_in_hse06_ev": 0.18}], "u_by_charge_in_hse06_ev": {"+1": 0.62, "0": 0.88, "−1": -0.06}, "states_in_hse06": [{"charge": "+2", "unpaired_electrons": 0, "carriers": "on or beside the defect", "lowest_of_the_charges_tried_at_fermi_levels": "below 0.56 eV", "formation_energy_in_r2scan_ev": 5.72, "correction_included_in_hse06_ev": 1.18, "bonds_of_the_added_Ir": "N at 1.86, N at 1.87, N at 1.95, N at 2.04 Å", "other_minima": [{"uncorrected_energy_over_this_in_hse06_ev": 0.36, "unpaired_electrons": 2, "carriers": "some trapped elsewhere in the film"}], "unpaired_electrons_tried_in_either_method": [0, 2, 4], "starts": {"HSE06": 2, "r²SCAN": 20}, "largest_force_ev_per_angstrom": 0.033, "relaxed_positions_of_atoms_that_moved_over_0.15_angstrom": {"Ir108": [9.69, 1.08, 6.5]}}, {"charge": "+1", "unpaired_electrons": 1, "carriers": "on or beside the defect", "lowest_of_the_charges_tried_at_fermi_levels": "above 0.56 eV and below 1.18 eV", "formation_energy_in_r2scan_ev": 5.77, "correction_included_in_hse06_ev": 0.39, "bonds_of_the_added_Ir": "N at 1.93, N at 1.93, N at 2.00, N at 2.10 Å", "atoms_with_most_spin": [{"atom": "Ir108", "spin": 0.58}, {"atom": "N101", "spin": 0.11, "from_the_added_atom_angstrom": 1.9, "bonds": "Al at 1.88, Ir at 1.93, Al at 1.98, Al at 2.10 Å"}], "other_minima": [{"uncorrected_energy_over_this_in_hse06_ev": 0.99, "unpaired_electrons": 3}], "unpaired_electrons_tried_in_either_method": [1, 3, 5], "starts": {"HSE06": 2, "r²SCAN": 22}, "largest_force_ev_per_angstrom": 0.037, "relaxed_positions_of_atoms_that_moved_over_0.15_angstrom": {"N55": [0.6, 10.14, 6.92], "N101": [9.53, 2.14, 4.85]}}, {"charge": "0", "unpaired_electrons": 0, "carriers": "on or beside the defect", "lowest_of_the_charges_tried_at_fermi_levels": "above 1.18 eV and below 2.03 eV", "formation_energy_in_r2scan_ev": 6.43, "bonds_of_the_added_Ir": "N at 1.97, N at 2.02, N at 2.08, N at 2.17 Å", "other_minima": [{"uncorrected_energy_over_this_in_hse06_ev": 0.18, "unpaired_electrons": 0}, {"uncorrected_energy_over_this_in_hse06_ev": 0.24, "unpaired_electrons": 2}], "unpaired_electrons_tried_in_either_method": [0, 2, 4], "starts": {"HSE06": 3, "r²SCAN": 17}, "largest_force_ev_per_angstrom": 0.012, "relaxed_positions_of_atoms_that_moved_over_0.15_angstrom": {"Al10": [10.1, 8.8, 7.22], "N55": [0.7, 10.03, 7.03], "N101": [9.53, 2.22, 4.8], "N106": [8.68, 10.06, 6.91], "Ir108": [10.0, 0.85, 6.13]}}, {"charge": "−1", "unpaired_electrons": 1, "carriers": "on or beside the defect", "formation_energy_in_r2scan_ev": 7.92, "correction_included_in_hse06_ev": -0.01, "bonds_of_the_added_Ir": "N at 2.09, N at 2.12, N at 2.16, N at 2.22, Al at 2.43 Å", "atoms_with_most_spin": [{"atom": "Ir108", "spin": 0.69}], "other_minima": [{"uncorrected_energy_over_this_in_hse06_ev": 0.14, "unpaired_electrons": 1}, {"uncorrected_energy_over_this_in_hse06_ev": 0.62, "unpaired_electrons": 3}], "unpaired_electrons_tried_in_either_method": [1, 3], "starts": {"HSE06": 3, "r²SCAN": 21}, "largest_force_ev_per_angstrom": 0.025, "relaxed_positions_of_atoms_that_moved_over_0.15_angstrom": {"Al11": [5.54, 8.73, 8.45], "Al17": [3.04, 1.47, 4.52], "Al21": [10.29, 1.44, 10.41], "Al25": [9.81, 3.6, 8.18], "Al32": [1.65, 3.94, 8.18], "Al33": [8.75, 0.63, 4.29], "Al36": [1.32, 1.09, 7.94], "Al41": [3.77, 3.18, 6.72], "Al47": [8.67, 3.33, 0.98], "Al49": [4.88, 4.5, 4.18], "N54": [9.87, 3.26, 10.02], "N55": [0.63, 10.21, 7.02], "N58": [9.51, 1.86, 1.76], "N68": [3.26, 3.28, 4.97], "N69": [5.32, 2.03, 6.53], "N83": [11.12, 2.6, 7.38], "N88": [0.25, 5.23, 7.99], "N99": [1.27, 0.75, 9.84], "N101": [9.5, 2.24, 4.66], "N103": [2.99, 1.99, 8.0]}}, {"charge": "−2", "unpaired_electrons": 0, "carriers": "on or beside the defect", "lowest_of_the_charges_tried_at_fermi_levels": "above 2.03 eV", "formation_energy_in_r2scan_ev": 9.27, "correction_included_in_hse06_ev": 0.21, "bonds_of_the_added_Ir": "N at 1.99, N at 2.09, N at 2.18, Al at 2.44, Al at 2.57 Å", "other_minima": [{"uncorrected_energy_over_this_in_hse06_ev": 0.79, "unpaired_electrons": 2}], "unpaired_electrons_tried_in_either_method": [0, 2, 4], "starts": {"HSE06": 2, "r²SCAN": 20}, "largest_force_ev_per_angstrom": 0.033, "relaxed_positions_of_atoms_that_moved_over_0.15_angstrom": {"Al5": [7.62, 10.69, 8.99], "Al11": [5.39, 8.7, 8.47], "Al12": [6.26, 2.3, 8.09], "Al21": [10.13, 1.47, 10.2], "Al23": [5.95, 1.74, 0.74], "Al26": [4.51, 5.27, 8.63], "Al30": [7.25, 9.38, 5.59], "Al31": [2.54, 8.76, 7.9], "Al33": [8.87, 0.48, 4.63], "Al36": [0.96, 0.88, 8.03], "Al37": [5.77, 10.43, 3.18], "Al40": [3.73, 7.33, -0.19], "Al42": [4.53, 10.29, -0.14], "Al46": [3.89, 0.75, 7.3], "Al49": [4.88, 4.56, 4.15], "Al51": [6.82, 8.87, 0.5], "Al53": [8.56, 0.33, 1.72], "N54": [9.82, 3.41, 10.16], "N55": [1.04, 9.83, 7.21], "N58": [9.57, 1.85, 1.74], "N61": [6.66, 10.63, 1.55], "N64": [6.01, 1.01, 9.47], "N68": [3.16, 3.26, 4.94], "N69": [5.11, 2.03, 6.64], "N75": [5.09, 8.53, 0.08], "N77": [6.93, 0.36, 4.63], "N83": [10.09, 1.76, 8.1], "N84": [4.78, 6.98, 8.23], "N85": [8.95, 0.03, 10.31], "N87": [2.87, 7.21, 1.68], "N91": [8.28, 3.5, 7.22], "N95": [9.46, 10.03, 3.15], "N99": [1.2, 0.72, 9.92], "N100": [5.9, 4.05, 8.64], "N101": [9.57, 2.17, 4.64], "N102": [3.85, 9.99, 8.52], "N103": [2.51, 2.14, 7.91], "N106": [8.86, 10.02, 6.3], "Ir108": [8.42, 1.33, 7.09]}}]}